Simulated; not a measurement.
{"formula": "Sr4(CN2)N2", "space_group": "Pnma", "property": "surface energy and band edges", "of": {"face": "(1 0 1)", "termination": "Sr, with N at 0.25 Å, N (out of CN) at 0.48 Å, Sr at 0.80 Å, C (out of CN) at 1.43 Å and 2 N at 2.65 Å beneath it as cut"}, "method": {"name": "r²SCAN on a slab, with HSE06 for the band edges that are marked so", "program": "dft", "known_error": "In our tests on ten faces, ionisation energies were on average 0.4 eV off in HSE06 and 0.8 in r²SCAN, and up to 1.1 and 1.7 too low (MgO), and seven faces' affinities 0.3 and 0.4 eV off on average, and up to 0.9 and 1.2; the surface energy is untested."}, "notes": ["The band edges are the crystal's own, and leave out the face's states in the gap.", "The cut isn't flat, but goes round some atoms.", "The cut breaks 13.8 Sr–N (2.48 to 2.85 Å) and 2.8 Sr–C (2.83 Å) bonds per nm², besides 2.8 Sr–N (3.24 Å) contacts, for the two new faces together.", "The slab is bare and stoichiometric. A learned potential (PET-OMat) chose its cut and starting positions, from which r²SCAN relaxed it, with its middle held. A reconstruction may have been missed.", "The remaining notes are on the crystal's structure and ground state.", "The gap in r²SCAN is typically 20 to 30% too narrow, by our tests."], "caution": "Some of these results are doubtful; see the notes after them.", "values": {"surface_energy_J_per_m2": 0.64, "ionisation_energy_eV": 2.21, "electron_affinity_eV": 0.68, "ionisation_energy_hse06_eV": 2.55, "electron_affinity_hse06_eV": 0.41, "gap_at_face_eV": 0.63, "filled_surface_states_above_valence_top_eV": 0.17, "empty_surface_states_below_conduction_bottom_eV": 0.73, "tensile_surface_stress_averaged_over_directions_N_per_m": 0.6, "outer_atoms_move_out_from_slab_middle_A": {"Sr": 0.16}}, "structure": {"cell": {"a": 12.27, "b": 3.815, "c": 14.417}, "sites": [["Sr", "4c", 0.0946, 0.25, 0.185], ["Sr", "4c", 0.1591, 0.25, 0.7607], ["Sr", "4c", 0.3752, 0.25, 0.4674], ["Sr", "4c", 0.3866, 0.25, 0.9028], ["C", "4c", 0.3515, 0.25, 0.097], ["N", "4c", 0.013, 0.25, 0.8795], ["N", "4c", 0.2204, 0.25, 0.3302], ["N", "4c", 0.2598, 0.25, 0.0622], ["N", "4c", 0.4448, 0.25, 0.1298]], "relaxed_in": "r²SCAN", "starting_structure": "a measured one from the Crystallography Open Database", "slab": {"atoms": 108, "thickness_A": 28.0, "surface_cell": {"a": 3.82, "b": 18.93, "gamma": 90.0}}}, "ground_state": {"method": "r²SCAN", "program": "dft", "energy_above_hull_meV_per_atom": 0, "magnetic_order": "none"}, "notes_on_the_results": {"notes": ["The surface energy isn't converged with thickness: a thinner slab gives 0.71 J/m².", "The lowest of the face's empty states lies only 1.42 eV under the vacuum level, and so may reach well outside the face."]}, "run_times": {"this_property": ["The learned potential PET-OMat, first guess at the structure, which DFT may not use (36 atoms): 10 s on 4 vCPUs (AMD EPYC).", "The learned potential PET-OMat, screening and relaxations of candidate slabs, 4 runs: from 2.3 min (at most 128 atoms, 1 face) to 16 min (at most 128 atoms, 13 faces) on 16 vCPUs (AMD EPYC), summing to 28 min.", "r²SCAN relaxation in a fixed cell, 7 runs (cell with vacuum): from 33 s (36 atoms, 10 k-points, 7 steps) to 3.5 min (108 atoms, 12 k-points, 9 steps) on 16 vCPUs (AMD EPYC), summing to 8.9 min.", "r²SCAN single point, 11 runs: from 13 s (36 atoms, 10 k-points, cell with vacuum) to 2.8 min (72 atoms, 75 k-points, cell with vacuum) on 16 vCPUs (AMD EPYC), summing to 10 min.", "r²SCAN single point (36 atoms, 12 k-points, cell with vacuum): 47 s on 4 vCPUs (AMD EPYC).", "r²SCAN single point with band energies, 3 runs (cell with vacuum): from 68 s (72 atoms, 16 k-points, bands at 21 k-points) to 4.1 min (72 atoms, 75 k-points, bands at 21 k-points) on 16 vCPUs (AMD EPYC), summing to 7.9 min.", "r²SCAN single point with band energies (36 atoms, 12 k-points, bands at 1 k-point): 20 s on 4 vCPUs (AMD EPYC).", "HSE06 single point (36 atoms, 12 k-points): 34 s on 32 vCPUs (AMD EPYC).", "HSE06 single point, 3 runs (cell with vacuum): from 86 s (36 atoms, 10 k-points) to 2.5 min (72 atoms, 5 k-points) on 16 vCPUs (AMD EPYC), summing to 5.8 min.", "Together these used 16 vCPU-hours.", "These runs were for 3 cuts of its faces together."]}}